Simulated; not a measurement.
{"material": "Pt(001) on Pt-ended PtCoO₂(0001) (delafossite structure)", "family": "metal films on metallic oxides", "design": {"metal": "Pt(001)", "substrate": "PtCoO2(0001):Pt"}, "interface": "Pt(001) on Pt-ended PtCoO₂(0001) (delafossite structure)", "metal_structure": "fcc", "model": "A clean film on a clean face, at 0 K. It is strained to a common cell with at least six of its atoms to a layer, and never to a smaller one or a multiple of that, even where the two lattices match, so it usually meets the face at many different sites. The work of adhesion is the work to part them, or twice the metal's surface energy if that is less. The contact angle follows from it by the Young–Dupré equation.", "method": "r²SCAN+rVV10 with PAW at 450 eV, in the DFT code. The learned potential PET-MAD searched for the face's reconstruction and the film's placing, and DFT relaxed the lowest that it found, with the ceramic's lower half held and the film's outer layers rigid. There is no dipole correction. Each material's crystal and surface energy, and an insulator's band edges, were calculated once beforehand, and aren't among this design's timed runs.", "check_against_measurements": {"summary": "No measurement of wetting was found for these crystals, so the values are unchecked. On insulating oxides and halides, the same method's changes were 0.73 J/m² off, against 0.84 for predicting none.", "properties": {}}, "warnings": ["This face's ending names its highest atoms, or an ionic crystal's highest cation, which needn't make up its whole outer plane."], "caution": "Some of these results are doubtful; see the notes after them.", "work_of_adhesion_J_per_m2": 5.0, "work_to_part_J_per_m2": 5.22, "work_to_part_before_sides_relax_J_per_m2": 5.29, "work_to_part_by_PET_MAD_J_per_m2": 4.2, "given_back_as_sides_relax_J_per_m2": {"film": 0.05, "ceramic": 0.03}, "contact_angle_degrees": 0, "metal_surface_energy_J_per_m2": 2.5, "ceramic_surface_energy_mean_of_both_faces_J_per_m2": 2.87, "first_layer_above_highest_ceramic_atom_angstrom": 2.27, "first_layer_to_nearest_ceramic_atom": {"Pt–Pt": {"least_angstrom": 2.51, "mean_angstrom": 2.59, "film_atoms": 11, "film_atoms_near_the_least": 11, "near_means_within_angstrom": 0.35}, "Pt–O": {"least_angstrom": 4.56, "mean_angstrom": 4.57, "film_atoms": 11, "film_atoms_near_the_least": 11, "near_means_within_angstrom": 0.35}, "Pt–Co": {"least_angstrom": 5.3, "mean_angstrom": 5.5, "film_atoms": 11, "film_atoms_near_the_least": 9, "near_means_within_angstrom": 0.35}}, "in_the_top_angstrom_of_a_cell_of_the_bare_face": "1 Pt", "area_angstrom2": 82.1, "film_principal_strains": [0.0128, -0.0432], "angle_as_laid_between_film_shortest_in_plane_bond_and_face_shortest_repeat_degrees": 13.9, "k_mesh": [3, 3, 1], "crystals": ["PtCoO₂ is indexed in R-3m, with a = 2.811 Å, c = 17.763 Å, as DFT relaxed it. It started from the Materials Project's entry mp-19210, which PET-MAD relaxed first."], "structure_relaxed_by_PET_MAD": {"cell_angstrom": [[-4.217, 7.304, 0.0], [-7.028, -7.304, 0.0], [0.0, 0.0, 29.29]], "elements": ["Pt", "Pt", "Pt", "Pt", "Pt", "Pt", "Pt", "Pt", "Pt", "Pt", "Pt", "Pt", "O", "O", "O", "O", "O", "O", "O", "O", "O", "O", "O", "O", "Co", "Co", "Co", "Co", "Co", "Co", "Co", "Co", "Co", "Co", "Co", "Co", "O", "O", "O", "O", "O", "O", "O", "O", "O", "O", "O", "O", "Pt", "Pt", "Pt", "Pt", "Pt", "Pt", "Pt", "Pt", "Pt", "Pt", "Pt", "Pt", "O", "O", "O", "O", "O", "O", "O", "O", "O", "O", "O", "O", "Co", "Co", "Co", "Co", "Co", "Co", "Co", "Co", "Co", "Co", "Co", "Co", "O", "O", "O", "O", "O", "O", "O", "O", "O", "O", "O", "O", "Pt", "Pt", "Pt", "Pt", "Pt", "Pt", "Pt", "Pt", "Pt", "Pt", "Pt", "Pt", "Pt", "Pt", "Pt", "Pt", "Pt", "Pt", "Pt", "Pt", "Pt", "Pt", "Pt", "Pt", "Pt", "Pt", "Pt", "Pt", "Pt", "Pt", "Pt", "Pt", "Pt", "Pt", "Pt", "Pt", "Pt", "Pt", "Pt", "Pt", "Pt", "Pt", "Pt", "Pt"], "positions_angstrom": [[-7.038, -0.793, 15.376], [-5.607, 1.645, 15.498], [-4.232, 4.063, 15.404], [-5.693, -3.222, 15.365], [-4.198, -0.838, 15.395], [-2.766, 1.577, 15.432], [-8.456, -3.244, 15.372], [-8.494, 1.641, 15.407], [-7.088, 4.054, 15.407], [-1.36, -0.83, 15.372], [-7.036, -5.697, 15.389], [-9.811, -0.831, 15.367], [-7.036, -0.825, 13.299], [-5.627, 1.618, 13.347], [-4.205, 4.083, 13.319], [-5.614, -3.251, 13.288], [-4.225, -0.816, 13.32], [-2.82, 1.642, 13.327], [-8.425, -3.232, 13.292], [-8.438, 1.608, 13.319], [-7.016, 4.06, 13.32], [-1.412, -0.795, 13.298], [-7.034, -5.674, 13.306], [-9.847, -0.807, 13.287], [-8.436, -0.003, 12.345], [-7.025, 2.432, 12.37], [-5.622, 4.878, 12.356], [-7.023, -2.436, 12.336], [-5.627, 0.002, 12.364], [-4.224, 2.443, 12.373], [-9.839, -2.428, 12.342], [-5.62, -4.873, 12.348], [-4.211, -2.436, 12.35], [-2.82, 0.011, 12.359], [-8.44, -4.862, 12.352], [-11.252, 0.006, 12.343], [-8.43, -1.622, 11.376], [-7.025, 0.814, 11.39], [-5.625, 3.25, 11.396], [-7.026, -4.063, 11.38], [-5.613, -1.618, 11.382], [-4.226, 0.823, 11.396], [-2.819, 3.248, 11.387], [-9.84, 0.811, 11.38], [-4.209, -4.061, 11.388], [-2.809, -1.613, 11.388], [-1.417, 0.819, 11.385], [-4.22, 5.688, 11.381], [-8.434, -1.623, 9.377], [-7.028, 0.812, 9.377], [-5.623, 3.246, 9.377], [-7.028, -4.058, 9.377], [-5.623, -1.623, 9.377], [-4.217, 0.812, 9.377], [-2.811, 3.246, 9.377], [-9.84, 0.812, 9.377], [-4.217, -4.058, 9.377], [-2.811, -1.623, 9.377], [-1.406, 0.812, 9.377], [-4.217, 5.681, 9.377], [-8.431, -1.626, 7.394], [-7.025, 0.808, 7.394], [-5.619, 3.243, 7.394], [-7.025, -4.061, 7.394], [-5.619, -1.626, 7.394], [-4.214, 0.808, 7.394], [-2.808, 3.243, 7.394], [-9.836, 0.808, 7.394], [-4.214, -4.061, 7.394], [-2.808, -1.626, 7.394], [-1.402, 0.808, 7.394], [-4.214, 5.678, 7.394], [-7.024, -0.816, 6.388], [-5.619, 1.619, 6.388], [-4.213, 4.054, 6.388], [-5.619, -3.25, 6.388], [-4.213, -0.816, 6.388], [-2.807, 1.619, 6.388], [-8.43, -3.25, 6.388], [-8.43, 1.619, 6.388], [-7.024, 4.054, 6.388], [-1.402, -0.816, 6.388], [-7.024, -5.685, 6.388], [-9.836, -0.816, 6.388], [-8.43, -0.004, 5.5], [-7.024, 2.431, 5.5], [-5.619, 4.865, 5.5], [-7.024, -2.439, 5.5], [-5.619, -0.004, 5.5], [-4.213, 2.431, 5.5], [-9.836, -2.439, 5.5], [-5.619, -4.874, 5.5], [-4.213, -2.439, 5.5], [-2.807, -0.004, 5.5], [-8.43, -4.874, 5.5], [-11.241, -0.004, 5.5], [-17.628, -2.851, 17.785], [-13.242, 3.753, 17.827], [-12.64, 1.092, 17.672], [-15.365, 0.472, 17.69], [-18.061, -0.19, 17.829], [-20.708, -0.895, 17.863], [-15.887, 3.073, 17.76], [-18.552, 2.461, 17.671], [-16.992, -5.521, 17.689], [-16.349, 5.708, 17.759], [-14.917, -2.184, 17.682], [-15.95, -3.865, 19.762], [-18.613, -4.553, 19.787], [-11.116, 0.116, 19.792], [-13.768, -0.552, 19.748], [-16.417, -1.207, 19.785], [-19.127, -1.88, 19.845], [-14.274, 2.078, 19.793], [-16.964, 1.453, 19.796], [-19.665, 0.807, 19.809], [-14.838, 4.739, 19.826], [-17.529, 4.096, 19.766], [-17.545, -2.876, 21.827], [-13.2, 3.764, 21.827], [-12.689, 1.108, 21.827], [-15.372, 0.444, 21.827], [-18.056, -0.22, 21.827], [-20.74, -0.884, 21.827], [-15.884, 3.1, 21.827], [-18.567, 2.436, 21.827], [-17.034, -5.532, 21.827], [-16.395, 5.756, 21.827], [-14.861, -2.212, 21.827], [-15.947, -3.872, 23.79], [-18.631, -4.536, 23.79], [-11.091, 0.112, 23.79], [-13.775, -0.552, 23.79], [-16.459, -1.216, 23.79], [-19.142, -1.88, 23.79], [-14.286, 2.104, 23.79], [-16.97, 1.44, 23.79], [-19.653, 0.776, 23.79], [-14.797, 4.76, 23.79], [-17.481, 4.096, 23.79]]}, "structure_relaxed_by_DFT": {"cell_angstrom": [[-4.217, 7.304, 0.0], [-7.028, -7.304, 0.0], [0.0, 0.0, 29.29]], "elements": ["Pt", "Pt", "Pt", "Pt", "Pt", "Pt", "Pt", "Pt", "Pt", "Pt", "Pt", "Pt", "O", "O", "O", "O", "O", "O", "O", "O", "O", "O", "O", "O", "Co", "Co", "Co", "Co", "Co", "Co", "Co", "Co", "Co", "Co", "Co", "Co", "O", "O", "O", "O", "O", "O", "O", "O", "O", "O", "O", "O", "Pt", "Pt", "Pt", "Pt", "Pt", "Pt", "Pt", "Pt", "Pt", "Pt", "Pt", "Pt", "O", "O", "O", "O", "O", "O", "O", "O", "O", "O", "O", "O", "Co", "Co", "Co", "Co", "Co", "Co", "Co", "Co", "Co", "Co", "Co", "Co", "O", "O", "O", "O", "O", "O", "O", "O", "O", "O", "O", "O", "Pt", "Pt", "Pt", "Pt", "Pt", "Pt", "Pt", "Pt", "Pt", "Pt", "Pt", "Pt", "Pt", "Pt", "Pt", "Pt", "Pt", "Pt", "Pt", "Pt", "Pt", "Pt", "Pt", "Pt", "Pt", "Pt", "Pt", "Pt", "Pt", "Pt", "Pt", "Pt", "Pt", "Pt", "Pt", "Pt", "Pt", "Pt", "Pt", "Pt", "Pt", "Pt", "Pt", "Pt"], "positions_angstrom": [[-7.042, -0.783, 15.364], [-5.61, 1.63, 15.475], [-4.237, 4.034, 15.381], [-5.711, -3.209, 15.363], [-4.191, -0.857, 15.403], [-2.772, 1.55, 15.417], [-8.477, -3.252, 15.357], [-8.512, 1.654, 15.41], [-7.096, 4.046, 15.401], [-1.356, -0.86, 15.369], [-7.044, -5.701, 15.399], [-9.815, -0.841, 15.354], [-7.041, -0.825, 13.297], [-5.629, 1.616, 13.356], [-4.214, 4.074, 13.311], [-5.625, -3.253, 13.294], [-4.228, -0.818, 13.325], [-2.825, 1.628, 13.332], [-8.434, -3.241, 13.288], [-8.444, 1.608, 13.327], [-7.025, 4.055, 13.324], [-1.416, -0.806, 13.301], [-7.04, -5.685, 13.315], [-9.85, -0.815, 13.284], [-8.44, -0.004, 12.346], [-7.031, 2.429, 12.369], [-5.628, 4.871, 12.353], [-7.03, -2.439, 12.336], [-5.63, -0.002, 12.365], [-4.227, 2.435, 12.37], [-9.845, -2.434, 12.337], [-5.626, -4.874, 12.351], [-4.22, -2.439, 12.352], [-2.823, 0.002, 12.36], [-8.443, -4.869, 12.353], [-11.255, 0.0, 12.344], [-8.436, -1.623, 11.371], [-7.028, 0.813, 11.386], [-5.63, 3.242, 11.389], [-7.033, -4.068, 11.376], [-5.619, -1.62, 11.378], [-4.228, 0.816, 11.392], [-2.823, 3.238, 11.381], [-9.845, 0.811, 11.378], [-4.215, -4.064, 11.383], [-2.817, -1.62, 11.383], [-1.421, 0.813, 11.383], [-4.228, 5.682, 11.375], [-8.434, -1.623, 9.377], [-7.028, 0.812, 9.377], [-5.623, 3.246, 9.377], [-7.028, -4.058, 9.377], [-5.623, -1.623, 9.377], [-4.217, 0.812, 9.377], [-2.811, 3.246, 9.377], [-9.84, 0.812, 9.377], [-4.217, -4.058, 9.377], [-2.811, -1.623, 9.377], [-1.406, 0.812, 9.377], [-4.217, 5.681, 9.377], [-8.431, -1.626, 7.394], [-7.025, 0.808, 7.394], [-5.619, 3.243, 7.394], [-7.025, -4.061, 7.394], [-5.619, -1.626, 7.394], [-4.214, 0.808, 7.394], [-2.808, 3.243, 7.394], [-9.836, 0.808, 7.394], [-4.214, -4.061, 7.394], [-2.808, -1.626, 7.394], [-1.402, 0.808, 7.394], [-4.214, 5.678, 7.394], [-7.024, -0.816, 6.388], [-5.619, 1.619, 6.388], [-4.213, 4.054, 6.388], [-5.619, -3.25, 6.388], [-4.213, -0.816, 6.388], [-2.807, 1.619, 6.388], [-8.43, -3.25, 6.388], [-8.43, 1.619, 6.388], [-7.024, 4.054, 6.388], [-1.402, -0.816, 6.388], [-7.024, -5.685, 6.388], [-9.836, -0.816, 6.388], [-8.43, -0.004, 5.5], [-7.024, 2.431, 5.5], [-5.619, 4.865, 5.5], [-7.024, -2.439, 5.5], [-5.619, -0.004, 5.5], [-4.213, 2.431, 5.5], [-9.836, -2.439, 5.5], [-5.619, -4.874, 5.5], [-4.213, -2.439, 5.5], [-2.807, -0.004, 5.5], [-8.43, -4.874, 5.5], [-11.241, -0.004, 5.5], [-17.516, -2.85, 17.8], [-13.154, 3.804, 17.826], [-12.659, 1.162, 17.678], [-15.384, 0.508, 17.682], [-18.05, -0.207, 17.814], [-20.72, -0.863, 17.841], [-15.823, 3.143, 17.767], [-18.484, 2.446, 17.664], [-16.971, -5.511, 17.696], [-16.356, 5.778, 17.775], [-14.835, -2.168, 17.697], [-15.902, -3.856, 19.736], [-18.575, -4.534, 19.766], [-11.097, 0.14, 19.763], [-13.758, -0.522, 19.727], [-16.398, -1.194, 19.762], [-19.103, -1.862, 19.802], [-14.242, 2.106, 19.764], [-16.942, 1.468, 19.762], [-19.645, 0.816, 19.776], [-14.796, 4.77, 19.791], [-17.489, 4.121, 19.746], [-17.525, -2.866, 21.765], [-13.181, 3.774, 21.765], [-12.67, 1.118, 21.765], [-15.353, 0.454, 21.765], [-18.037, -0.21, 21.765], [-20.72, -0.874, 21.765], [-15.864, 3.11, 21.765], [-18.548, 2.446, 21.765], [-17.014, -5.522, 21.765], [-16.375, 5.766, 21.765], [-14.842, -2.202, 21.765], [-15.928, -3.862, 23.728], [-18.612, -4.526, 23.728], [-11.072, 0.122, 23.728], [-13.756, -0.542, 23.728], [-16.439, -1.206, 23.728], [-19.123, -1.87, 23.728], [-14.267, 2.114, 23.728], [-16.95, 1.45, 23.728], [-19.634, 0.786, 23.728], [-14.778, 4.77, 23.728], [-17.462, 4.106, 23.728]]}, "work_of_adhesion_is_capped": "The calculated work to part is larger than the metal's own work of cohesion, so the work of adhesion is the latter. The work to part is the interface's, and a margin of under about 0.1 J/m² doesn't settle which would break first.", "notes_on_the_results": {"known_limit": "There is no Hubbard U, and no spin unless the metal is a magnet, so the oxide's metal ions at the cut face may be poorly described. "}, "run_times": ["search of a film's placings with PET-MAD (140 atoms): 73 s on 16 vCPUs (AMD EPYC).", "r²SCAN+rVV10 relaxation of a slab, 5 runs (44 to 140 atoms): 69 to 774 s each on 16 vCPUs (AMD EPYC)."]}